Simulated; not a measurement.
{"formula": "K3CuF6", "space_group": "P2_1/c", "property": "orbital make-up of the electronic states", "method": {"name": "r²SCAN, with Löwdin's projections of the states", "program": "our DFT code", "known_error": "In our tests on 61 crystals, our DFT code and VASP agreed within 0.05 eV on a centre and 1 point on a share nine times in ten, but another choice of orbitals often changes a share by 10 to 60% of itself, and typically moves a centre by 0.1 eV, or by 0.3 for an early metal's d and 0.7 for a metal's p."}, "notes": ["Our DFT code projects the states on free atoms' orbitals, made orthogonal by Löwdin's method, and our own script averages over energy, so counts and shares are approximate.", "A shell's centre is the mean energy of the middle 80% of its filled states, over all its element's atoms, and its marks are the means around their 10% and 90% points. Its count includes its share of the bonds, so a formally empty shell has one too.", "What a shell has below the lowest energy that is counted, as in the 2s bands of N, O and F, is left out, so its count can be short.", "Energies are from the valence-band top, and states are counted down to −12 eV, or −17 for K 3p. A shell may have gaps between its marks, so its centre is a mean and needn't be a level. Weight in a distant band can pull a mark far out, and the centre too.", "The shares of the highest filled and the lowest empty state are means over any states that are degenerate with them. Those within 0.3 eV can differ, since a flatter band nearby can outweigh that state.", "The rest of the states lies in shells that aren't named, such as most elements' outer s, or in no orbital, as between the atoms. Most metals' empty p shells aren't projected on, so their neighbours' counts and shares take in part of that weight.", "The remaining notes are on the crystal's structure and ground state.", "r²SCAN can choose the wrong magnetic order, or give one to a crystal that really has none."], "caution": "The crystal's structure or ground state is in some doubt; see the notes after the results.", "values": {"filled_shells": {"K 3p": {"electrons_per_atom": 6.0, "centre_eV": -9.99, "lower_mark_eV": -10.2, "upper_mark_eV": -9.8}, "Cu 3d": {"electrons_per_atom": 8.7, "centre_eV": -2.96, "lower_mark_eV": -5.0, "upper_mark_eV": -0.5}, "F 2p": {"electrons_per_atom": 5.7, "centre_eV": -1.56, "lower_mark_eV": -3.5, "upper_mark_eV": -0.6}}, "shares_within_0.3_eV_of_the_valence_band_top_percent": {"F 2p": 69, "Cu 3d": 28, "the rest": 3}, "shares_within_0.3_eV_of_the_conduction_band_bottom_percent": {"Cu 3d": 57, "F 2p": 40, "the rest": 3}, "shares_of_the_highest_filled_state_percent": {"F 2p": 70, "Cu 3d": 28, "the rest": 2}, "shares_of_the_lowest_empty_state_percent": {"Cu 3d": 57, "F 2p": 39, "the rest": 4}}, "structure": {"cell": {"a": 6.022, "b": 6.182, "c": 10.437, "beta": 124.78}, "sites": [["K", "2a", 0, 0, 0], ["K", "4e", 0.2633, 0.048, 0.7503], ["Cu", "2d", 0.5, 0, 0.5], ["F", "4e", 0.2054, 0.0303, 0.2888], ["F", "4e", 0.2855, 0.6736, 0.0392], ["F", "4e", 0.3839, 0.248, 0.0507]], "relaxed_in": "r²SCAN", "starting_structure": "a calculated one from the Alexandria database"}, "ground_state": {"method": "r²SCAN", "program": "our DFT code", "energy_above_hull_meV_per_atom": 0, "magnetic_order": "antiferromagnetic", "kind_of_order_is_decided_in_this_method": false}, "notes_on_the_results": {"notes": ["The highest energy at which K 3p holds most of the states is −9.76 eV, and the next band begins 4.60 eV above that.", "The remaining notes are on the crystal's structure and ground state.", "The magnetic order is undecided, since the lowest states are too close to rank with confidence.", "The gap depends on the order: in r²SCAN and on the same k-points, another state, with a net moment of 2.0 μB per formula unit, has a gap that is 0.13 eV narrower.", "Without a U, the gap in r²SCAN of a compound with moments on an open d shell can be several times too narrow."]}, "run_times": {"this_property": ["Our DFT code, r²SCAN single point with density of states (40 atoms, 36 k-points, 324-point k-mesh for the density of states, spin-polarised): 5.1 min on 16 vCPUs (Intel Xeon)."]}}